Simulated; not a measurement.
{"material": "amorphous Ti₀.₅Y₀.₅O₁.₀₇N₀.₄₆ on Ge", "family": "amorphous insulators on silicon, germanium and other cubic channels", "design": {"channel": "Ge", "host": "Y", "guest": "Ti", "share": 0.5, "nitrogen": 0.3}, "what": "one periodic stack of amorphous Ti₀.₅Y₀.₅O₁.₀₇N₀.₄₆ and Ge(001), with two interfaces", "formula": "Ti26Y26Ge88N28O65", "method": "A stack is periodic, with two abrupt interfaces on Ge(001), and has no native oxide, interlayer, hydrogen or fixed charge. The insulator has just enough extra anions to take the electrons of the faces' cut bonds. The insulator was melted and quenched between the faces by the learned potential PET-MAD, with every mass set to 25 u, under restraints that keep the channel whole, its back bonds free of anions, the anions apart and the film unpolarised. Then r²SCAN relaxed it for up to about eight steps at one k-point, with the channel's inner planes held, and lined up the two sides by the potentials at their atoms. The insulator's edges are medians over 6 cells of the glass alone, which PET-MAD quenched and r²SCAN relaxed. They are from PBE0 with 1/ε∞ of exact exchange, in one snapshot of PET-MAD's zero-point and 300 K vibrations. The channel's edges are HSE06's at r²SCAN's lattice, with the valence edge raised as spin–orbit coupling raises r²SCAN's. The code is our DFT code, but for the channel's lattice and spin–orbit shift and the glass's ε∞, which are VASP's.", "check_against_measurements": {"summary": "This method failed its check, against internal photoemission from one group on 12 channels and photoemission from seven groups on silicon. Between channels, a change in the insulator's conduction edge over the channel's valence edge was 0.68 eV off (root mean square), where 0.5 was allowed and predicting no change gives 0.70. A change of insulator was 0.69 eV off for electrons, against 0.64, and 0.87 for holes, against 0.92. Without silica, both were about twice as far off as predicting no change. Against internal photoemission, the conduction edges of insulators other than silica lay 0.5 eV too low on silicon, on average, and 0.5 eV too high on germanium. Barriers for holes were 0.7 eV too high on average, and Al₂O₃'s and HfO₂'s on silicon 0.9 to 2.3 eV too high. Nine of the alloy channels weren't compared, SiGe among them. The channel's gap, which the barrier for electrons subtracts, is unchecked, as are the density, the permittivity and the bonds.", "properties": {}}, "caveats": ["The potential feels no long-range field, and it sets where the ions near the interface end up, and so the interface's dipole. Melting eight pairs again in r²SCAN moved their mean barriers by up to 0.7 eV, and the standard errors leave that out.", "A stack has a gap if r²SCAN gives it over 0.3 eV at its one k-point. The others are averaged in, and the mean is unsound if they are the majority.", "By our own rule, a cell is partly crystallised if its cations' strongest Bragg peak is over half a perfect crystal's. Glassy ones have 0.15 to 0.4 of it, and some lie between.", "The hybrid's gaps of these glasses can miss those of real films by about 2 eV either way. Silica's is 9.9 eV against a measured 8.9 (Afanas'ev and Stesmans, 2000)."], "this_stack": {"electron_barrier_ev": 1.549, "hole_barrier_ev": 1.843, "r2scan_gap_at_one_k_point_ev": 0.496}, "mean_of_all_stacks": {"electron_barrier_ev": 1.512, "hole_barrier_ev": 1.881, "percent_with_a_gap": 70.0}, "partly_crystallised": false, "strongest_bragg_peak_of_the_cations": 0.195, "mean_atom_of_the_channel_faces": {"bonds_to_insulator_anions": 1.938, "bonds_to_insulator_cations": 0.125, "bonds_along_the_face": 0.0, "share_with_under_four_bonds": 0.0}, "largest_force_left_ev_angstrom": 0.125, "quench_ps": 13.8, "structure_from_learned_potential": {"lattice_angstrom": [[11.361, 0.0, 0.0], [0.0, 11.361, 0.0], [0.0, 0.0, 31.554]], "sites_fractional": [["Ge", 0.0007, 0.0075, 0.4583], ["Ge", 0.2582, 0.277, 0.4587], ["Ge", 0.0056, 0.5138, 0.4524], ["Ge", 0.2213, 0.7305, 0.45], ["Ge", 0.5175, 0.0276, 0.4356], ["Ge", 0.7336, 0.2215, 0.4552], ["Ge", 0.4724, 0.4826, 0.446], ["Ge", 0.7983, 0.8082, 0.4534], ["Ge", 0.1245, 0.3769, 0.4073], ["Ge", 0.3644, 0.1478, 0.4043], ["Ge", 0.1203, 0.8833, 0.4074], ["Ge", 0.3687, 0.6287, 0.4032], ["Ge", 0.6308, 0.3753, 0.4087], ["Ge", 0.8834, 0.1284, 0.4074], ["Ge", 0.6407, 0.8795, 0.4027], ["Ge", 0.8812, 0.6427, 0.4076], ["Ge", 0.0016, 0.2546, 0.3614], ["Ge", 0.2515, 0.0038, 0.3621], ["Ge", 0.0043, 0.756, 0.3599], ["Ge", 0.2469, 0.4995, 0.36], ["Ge", 0.5049, 0.2566, 0.3601], ["Ge", 0.7601, 0.0068, 0.3593], ["Ge", 0.5037, 0.7529, 0.3612], ["Ge", 0.7541, 0.5071, 0.3637], ["Ge", 0.125, 0.125, 0.315], ["Ge", 0.375, 0.375, 0.315], ["Ge", 0.125, 0.625, 0.315], ["Ge", 0.375, 0.875, 0.315], ["Ge", 0.625, 0.125, 0.315], ["Ge", 0.875, 0.375, 0.315], ["Ge", 0.625, 0.625, 0.315], ["Ge", 0.875, 0.875, 0.315], ["Ge", 0.0, 0.0, 0.27], ["Ge", 0.25, 0.25, 0.27], ["Ge", 0.0, 0.5, 0.27], ["Ge", 0.25, 0.75, 0.27], ["Ge", 0.5, 0.0, 0.27], ["Ge", 0.75, 0.25, 0.27], ["Ge", 0.5, 0.5, 0.27], ["Ge", 0.75, 0.75, 0.27], ["Ge", 0.125, 0.375, 0.225], ["Ge", 0.375, 0.125, 0.225], ["Ge", 0.125, 0.875, 0.225], ["Ge", 0.375, 0.625, 0.225], ["Ge", 0.625, 0.375, 0.225], ["Ge", 0.875, 0.125, 0.225], ["Ge", 0.625, 0.875, 0.225], ["Ge", 0.875, 0.625, 0.225], ["Ge", 0.0, 0.25, 0.18], ["Ge", 0.25, 0.0, 0.18], ["Ge", 0.0, 0.75, 0.18], ["Ge", 0.25, 0.5, 0.18], ["Ge", 0.5, 0.25, 0.18], ["Ge", 0.75, 0.0, 0.18], ["Ge", 0.5, 0.75, 0.18], ["Ge", 0.75, 0.5, 0.18], ["Ge", 0.125, 0.125, 0.135], ["Ge", 0.375, 0.375, 0.135], ["Ge", 0.125, 0.625, 0.135], ["Ge", 0.375, 0.875, 0.135], ["Ge", 0.625, 0.125, 0.135], ["Ge", 0.875, 0.375, 0.135], ["Ge", 0.625, 0.625, 0.135], ["Ge", 0.875, 0.875, 0.135], ["Ge", 0.0022, 0.9973, 0.087], ["Ge", 0.2488, 0.2478, 0.0894], ["Ge", 0.0039, 0.4958, 0.0899], ["Ge", 0.2538, 0.747, 0.0921], ["Ge", 0.5007, 0.9969, 0.0904], ["Ge", 0.7487, 0.2526, 0.0851], ["Ge", 0.5038, 0.4972, 0.0863], ["Ge", 0.7551, 0.7435, 0.0884], ["Ge", 0.1325, 0.3773, 0.0436], ["Ge", 0.3636, 0.1112, 0.046], ["Ge", 0.133, 0.8625, 0.0455], ["Ge", 0.3757, 0.6289, 0.0456], ["Ge", 0.623, 0.3784, 0.0333], ["Ge", 0.8829, 0.1283, 0.0402], ["Ge", 0.6247, 0.8683, 0.0464], ["Ge", 0.8824, 0.6154, 0.0429], ["Ge", 0.9976, 0.2732, 0.9948], ["Ge", 0.2726, 0.9582, 0.9972], ["Ge", 0.0394, 0.7126, 0.0006], ["Ge", 0.2408, 0.5218, 0.9991], ["Ge", 0.49, 0.217, 0.9966], ["Ge", 0.7274, 0.0137, 0.0027], ["Ge", 0.4848, 0.7643, 0.9992], ["Ge", 0.7866, 0.4861, 0.9882], ["N", 0.2506, 0.8375, 0.8348], ["O", 0.2725, 0.3273, 0.8807], ["Y", 0.3747, 0.7763, 0.7642], ["O", 0.7633, 0.9394, 0.6037], ["O", 0.448, 0.926, 0.4689], ["O", 0.4947, 0.9753, 0.6132], ["Ti", 0.2999, 0.8274, 0.6439], ["Ti", 0.9313, 0.0816, 0.7314], ["Y", 0.0251, 0.6531, 0.627], ["O", 0.7772, 0.5818, 0.9421], ["N", 0.8249, 0.782, 0.8869], ["N", 0.0655, 0.0714, 0.5058], ["N", 0.2433, 0.9876, 0.6335], ["Ti", 0.1209, 0.2141, 0.5348], ["Y", 0.6731, 0.9255, 0.775], ["N", 0.0216, 0.9088, 0.8617], ["O", 0.9362, 0.9624, 0.6914], ["Ti", 0.4934, 0.7334, 0.8547], ["O", 0.7423, 0.9596, 0.9498], ["Ti", 0.6832, 0.7259, 0.9129], ["O", 0.6141, 0.138, 0.8833], ["N", 0.964, 0.652, 0.8305], ["Ti", 0.5376, 0.246, 0.845], ["N", 0.0723, 0.2365, 0.9439], ["O", 0.1357, 0.6843, 0.8884], ["Y", 0.3089, 0.0591, 0.7068], ["N", 0.412, 0.6909, 0.646], ["O", 0.7507, 0.7194, 0.4959], ["Y", 0.387, 0.3665, 0.5417], ["O", 0.6099, 0.1263, 0.4648], ["Y", 0.5518, 0.2884, 0.6432], ["O", 0.178, 0.5209, 0.6213], ["N", 0.2063, 0.6885, 0.7495], ["O", 0.1688, 0.1147, 0.844], ["O", 0.4804, 0.6454, 0.8061], ["O", 0.3963, 0.8695, 0.6969], ["Ti", 0.6298, 0.6535, 0.5218], ["O", 0.0053, 0.0651, 0.7848], ["Ti", 0.9502, 0.3104, 0.914], ["O", 0.3311, 0.4733, 0.9553], ["Y", 0.1518, 0.9167, 0.5566], ["N", 0.2619, 0.4379, 0.7337], ["Ti", 0.6151, 0.2061, 0.5463], ["O", 0.9896, 0.2576, 0.5688], ["Ti", 0.1329, 0.6974, 0.8292], ["N", 0.1767, 0.5325, 0.824], ["Y", 0.8565, 0.0343, 0.5468], ["N", 0.5385, 0.7855, 0.5426], ["O", 0.4634, 0.3664, 0.7913], ["Y", 0.8464, 0.6124, 0.7502], ["Ti", 0.895, 0.8055, 0.8317], ["O", 0.6959, 0.556, 0.5638], ["O", 0.7752, 0.0757, 0.7462], ["N", 0.3558, 0.4023, 0.472], ["O", 0.4117, 0.1523, 0.8284], ["O", 0.6413, 0.8791, 0.7054], ["Y", 0.2008, 0.4968, 0.8982], ["N", 0.308, 0.2222, 0.744], ["O", 0.452, 0.4369, 0.6811], ["Ti", 0.1655, 0.5383, 0.7639], ["Ti", 0.5925, 0.527, 0.699], ["O", 0.1867, 0.9874, 0.9498], ["Ti", 0.6127, 0.9151, 0.5834], ["O", 0.3635, 0.9916, 0.8875], ["O", 0.9997, 0.9915, 0.5891], ["O", 0.4182, 0.1804, 0.9475], ["Ti", 0.9804, 0.4665, 0.8235], ["O", 0.1139, 0.1003, 0.7051], ["Y", 0.949, 0.6344, 0.9083], ["Y", 0.2479, 0.1573, 0.9129], ["Y", 0.8376, 0.3876, 0.5513], ["O", 0.5687, 0.3313, 0.517], ["Ti", 0.0929, 0.3888, 0.6022], ["Ti", 0.3548, 0.0864, 0.604], ["Y", 0.2571, 0.8293, 0.9085], ["O", 0.958, 0.4749, 0.5992], ["O", 0.492, 0.6521, 0.7199], ["N", 0.1267, 0.6041, 0.9704], ["Ti", 0.5359, 0.7709, 0.6795], ["O", 0.647, 0.0361, 0.544], ["O", 0.7031, 0.2646, 0.5897], ["Y", 0.1126, 0.2939, 0.7231], ["O", 0.9346, 0.7132, 0.6971], ["Ti", 0.4503, 0.691, 0.5898], ["Y", 0.7993, 0.8451, 0.6639], ["Y", 0.6095, 0.4976, 0.8165], ["Y", 0.0813, 0.1095, 0.6336], ["O", 0.3171, 0.7829, 0.5815], ["Ti", 0.4131, 0.3352, 0.7347], ["O", 0.0085, 0.5026, 0.7514], ["O", 0.4726, 0.2181, 0.5789], ["N", 0.0621, 0.3115, 0.8019], ["O", 0.3994, 0.552, 0.565], ["N", 0.2644, 0.7792, 0.5018], ["Y", 0.2708, 0.2997, 0.8138], ["N", 0.8799, 0.9208, 0.4818], ["O", 0.9769, 0.7891, 0.9565], ["N", 0.6101, 0.7514, 0.6202], ["O", 0.5412, 0.3915, 0.8722], ["O", 0.546, 0.5746, 0.4834], ["N", 0.2161, 0.1687, 0.5771], ["Y", 0.7338, 0.2725, 0.7478], ["O", 0.6801, 0.479, 0.7444], ["O", 0.5753, 0.2628, 0.7117], ["Ti", 0.0225, 0.1763, 0.8285], ["N", 0.6767, 0.2367, 0.8142], ["O", 0.2851, 0.9718, 0.7718], ["Y", 0.4964, 0.5249, 0.9226], ["N", 0.8759, 0.3622, 0.9674], ["O", 0.8234, 0.47, 0.808], ["O", 0.7828, 0.2215, 0.5097], ["N", 0.4967, 0.8891, 0.8112], ["O", 0.1793, 0.3961, 0.548], ["O", 0.1007, 0.3037, 0.6516], ["O", 0.93, 0.4529, 0.4951], ["O", 0.3823, 0.6625, 0.8921], ["O", 0.3426, 0.9929, 0.5465], ["Y", 0.5297, 0.0072, 0.9269], ["O", 0.0398, 0.8304, 0.7862], ["Y", 0.292, 0.5666, 0.6786], ["Ti", 0.7539, 0.1303, 0.8515], ["O", 0.7876, 0.7743, 0.7839], ["O", 0.8413, 0.697, 0.6183], ["Ti", 0.3721, 0.983, 0.8254], ["O", 0.0824, 0.7316, 0.5688], ["N", 0.0008, 0.4454, 0.8841], ["N", 0.6156, 0.6284, 0.8732], ["O", 0.1222, 0.6115, 0.4729], ["O", 0.9159, 0.2379, 0.7192], ["O", 0.6553, 0.4681, 0.6473], ["Ti", 0.7077, 0.6177, 0.6209], ["Ti", 0.3986, 0.8672, 0.5187], ["N", 0.1759, 0.7458, 0.6621], ["N", 0.8997, 0.1888, 0.8726], ["N", 0.3919, 0.8716, 0.9701], ["O", 0.5674, 0.6754, 0.9621], ["Ti", 0.1197, 0.9439, 0.8183], ["O", 0.6044, 0.1066, 0.9863], ["O", 0.3925, 0.1702, 0.654], ["Y", 0.2065, 0.6144, 0.5428], ["Y", 0.0775, 0.82, 0.7171], ["Y", 0.9192, 0.9372, 0.9204], ["O", 0.5735, 0.8391, 0.8964], ["O", 0.6941, 0.6561, 0.6864], ["O", 0.7777, 0.9836, 0.8319]]}, "structure_after_r2scan": {"lattice_angstrom": [[11.361, 0.0, 0.0], [0.0, 11.361, 0.0], [0.0, 0.0, 31.554]], "sites_fractional": [["Ge", 0.9949, 0.999, 0.4603], ["Ge", 0.2521, 0.2675, 0.4604], ["Ge", 0.0022, 0.5098, 0.4539], ["Ge", 0.2187, 0.7235, 0.4525], ["Ge", 0.5137, 0.0216, 0.4372], ["Ge", 0.7292, 0.2159, 0.4561], ["Ge", 0.4665, 0.4755, 0.4471], ["Ge", 0.793, 0.8029, 0.4536], ["Ge", 0.1207, 0.3732, 0.4077], ["Ge", 0.3613, 0.1429, 0.4048], ["Ge", 0.12, 0.8787, 0.4086], ["Ge", 0.3656, 0.6257, 0.4041], ["Ge", 0.6279, 0.3727, 0.4092], ["Ge", 0.881, 0.1242, 0.4078], ["Ge", 0.6369, 0.8764, 0.4026], ["Ge", 0.8791, 0.6389, 0.4077], ["Ge", 0.9991, 0.2515, 0.3613], ["Ge", 0.2496, 0.0007, 0.362], ["Ge", 0.0031, 0.7539, 0.3607], ["Ge", 0.2443, 0.497, 0.3609], ["Ge", 0.502, 0.2525, 0.361], ["Ge", 0.7573, 0.0042, 0.3598], ["Ge", 0.5007, 0.7497, 0.3614], ["Ge", 0.752, 0.5041, 0.3636], ["Ge", 0.125, 0.125, 0.315], ["Ge", 0.375, 0.375, 0.315], ["Ge", 0.125, 0.625, 0.315], ["Ge", 0.375, 0.875, 0.315], ["Ge", 0.625, 0.125, 0.315], ["Ge", 0.875, 0.375, 0.315], ["Ge", 0.625, 0.625, 0.315], ["Ge", 0.875, 0.875, 0.315], ["Ge", 0.0, 0.0, 0.27], ["Ge", 0.25, 0.25, 0.27], ["Ge", 0.0, 0.5, 0.27], ["Ge", 0.25, 0.75, 0.27], ["Ge", 0.5, 0.0, 0.27], ["Ge", 0.75, 0.25, 0.27], ["Ge", 0.5, 0.5, 0.27], ["Ge", 0.75, 0.75, 0.27], ["Ge", 0.125, 0.375, 0.225], ["Ge", 0.375, 0.125, 0.225], ["Ge", 0.125, 0.875, 0.225], ["Ge", 0.375, 0.625, 0.225], ["Ge", 0.625, 0.375, 0.225], ["Ge", 0.875, 0.125, 0.225], ["Ge", 0.625, 0.875, 0.225], ["Ge", 0.875, 0.625, 0.225], ["Ge", 0.0, 0.25, 0.18], ["Ge", 0.25, 0.0, 0.18], ["Ge", 0.0, 0.75, 0.18], ["Ge", 0.25, 0.5, 0.18], ["Ge", 0.5, 0.25, 0.18], ["Ge", 0.75, 0.0, 0.18], ["Ge", 0.5, 0.75, 0.18], ["Ge", 0.75, 0.5, 0.18], ["Ge", 0.125, 0.125, 0.135], ["Ge", 0.375, 0.375, 0.135], ["Ge", 0.125, 0.625, 0.135], ["Ge", 0.375, 0.875, 0.135], ["Ge", 0.625, 0.125, 0.135], ["Ge", 0.875, 0.375, 0.135], ["Ge", 0.625, 0.625, 0.135], ["Ge", 0.875, 0.875, 0.135], ["Ge", 0.0004, 0.9996, 0.0881], ["Ge", 0.2475, 0.2487, 0.0902], ["Ge", 0.0031, 0.4974, 0.0904], ["Ge", 0.2525, 0.7484, 0.093], ["Ge", 0.4996, 0.9977, 0.0911], ["Ge", 0.7484, 0.2531, 0.0851], ["Ge", 0.5037, 0.4972, 0.0871], ["Ge", 0.7536, 0.7449, 0.0896], ["Ge", 0.1328, 0.3796, 0.0443], ["Ge", 0.3622, 0.1125, 0.0472], ["Ge", 0.1319, 0.867, 0.0472], ["Ge", 0.3757, 0.6304, 0.0472], ["Ge", 0.6232, 0.3812, 0.0332], ["Ge", 0.8837, 0.1301, 0.0399], ["Ge", 0.6227, 0.8681, 0.0472], ["Ge", 0.882, 0.6208, 0.0443], ["Ge", 0.9988, 0.2772, 0.9957], ["Ge", 0.2729, 0.9605, 0.9992], ["Ge", 0.0373, 0.7194, 0.0028], ["Ge", 0.2385, 0.5274, 0.001], ["Ge", 0.4899, 0.2172, 0.9991], ["Ge", 0.7245, 0.0152, 0.0048], ["Ge", 0.4834, 0.7648, 0.0004], ["Ge", 0.7898, 0.4902, 0.9906], ["N", 0.2428, 0.8465, 0.8372], ["O", 0.2751, 0.33, 0.8823], ["Y", 0.3728, 0.7712, 0.7658], ["O", 0.7572, 0.9373, 0.6059], ["O", 0.4457, 0.9223, 0.4718], ["O", 0.4916, 0.9723, 0.6153], ["Ti", 0.2933, 0.8135, 0.6479], ["Ti", 0.929, 0.0801, 0.7319], ["Y", 0.0177, 0.6472, 0.6291], ["O", 0.7796, 0.5881, 0.9456], ["N", 0.8235, 0.7845, 0.8888], ["N", 0.0578, 0.0625, 0.508], ["N", 0.2375, 0.9766, 0.6367], ["Ti", 0.1182, 0.205, 0.5361], ["Y", 0.6703, 0.9224, 0.7772], ["N", 0.0155, 0.9133, 0.8641], ["O", 0.9368, 0.9597, 0.6918], ["Ti", 0.4946, 0.7344, 0.8561], ["O", 0.7369, 0.9609, 0.952], ["Ti", 0.683, 0.7262, 0.9148], ["O", 0.6069, 0.1421, 0.8843], ["N", 0.9672, 0.6581, 0.832], ["Ti", 0.5301, 0.2492, 0.8441], ["N", 0.0741, 0.2475, 0.9442], ["O", 0.1387, 0.6831, 0.89], ["Y", 0.3034, 0.0565, 0.7087], ["N", 0.408, 0.6808, 0.6492], ["O", 0.7412, 0.7099, 0.4942], ["Y", 0.3869, 0.3622, 0.5422], ["O", 0.6071, 0.1203, 0.4657], ["Y", 0.5461, 0.2801, 0.6443], ["O", 0.1663, 0.5178, 0.6164], ["N", 0.1906, 0.6989, 0.764], ["O", 0.16, 0.1219, 0.8463], ["O", 0.4762, 0.6421, 0.8086], ["O", 0.3916, 0.8618, 0.699], ["Ti", 0.6222, 0.6476, 0.5223], ["O", 0.997, 0.0767, 0.7866], ["Ti", 0.9456, 0.3164, 0.9155], ["O", 0.3265, 0.4782, 0.9569], ["Y", 0.1464, 0.9103, 0.5592], ["N", 0.2573, 0.4428, 0.7329], ["Ti", 0.6092, 0.1975, 0.5481], ["O", 0.9834, 0.2539, 0.5692], ["Ti", 0.1346, 0.7005, 0.8292], ["N", 0.1709, 0.5269, 0.8253], ["Y", 0.8513, 0.0292, 0.5486], ["N", 0.5334, 0.777, 0.5456], ["O", 0.4576, 0.3636, 0.7928], ["Y", 0.8378, 0.6098, 0.7505], ["Ti", 0.8926, 0.8074, 0.8324], ["O", 0.6869, 0.5544, 0.5652], ["O", 0.7726, 0.0695, 0.7462], ["N", 0.3532, 0.3907, 0.4725], ["O", 0.4042, 0.1524, 0.8304], ["O", 0.6382, 0.8716, 0.7083], ["Y", 0.195, 0.4949, 0.8998], ["N", 0.3004, 0.2241, 0.7453], ["O", 0.4488, 0.4281, 0.6805], ["Ti", 0.1613, 0.541, 0.7652], ["Ti", 0.5902, 0.5204, 0.6997], ["O", 0.1879, 0.9929, 0.9526], ["Ti", 0.6075, 0.9092, 0.5856], ["O", 0.361, 0.9927, 0.8896], ["O", 0.9926, 0.985, 0.5915], ["O", 0.4167, 0.1838, 0.9503], ["Ti", 0.978, 0.4726, 0.8247], ["O", 0.1091, 0.102, 0.7071], ["Y", 0.9512, 0.642, 0.9099], ["Y", 0.2478, 0.1594, 0.9137], ["Y", 0.8269, 0.3826, 0.5515], ["O", 0.5689, 0.3263, 0.5189], ["Ti", 0.0785, 0.3799, 0.6011], ["Ti", 0.348, 0.0747, 0.6062], ["Y", 0.2534, 0.8316, 0.9103], ["O", 0.9444, 0.4691, 0.5999], ["O", 0.495, 0.6457, 0.7228], ["N", 0.1234, 0.6099, 0.9737], ["Ti", 0.5339, 0.764, 0.6821], ["O", 0.642, 0.0289, 0.5454], ["O", 0.6993, 0.2542, 0.591], ["Y", 0.1055, 0.2953, 0.7243], ["O", 0.9295, 0.7129, 0.6987], ["Ti", 0.4447, 0.6833, 0.5925], ["Y", 0.7953, 0.8433, 0.6659], ["Y", 0.6102, 0.4979, 0.8182], ["Y", 0.0746, 0.1018, 0.636], ["O", 0.3108, 0.7727, 0.5846], ["Ti", 0.407, 0.3343, 0.7359], ["O", 0.004, 0.5065, 0.7525], ["O", 0.466, 0.2119, 0.5794], ["N", 0.0554, 0.3173, 0.8033], ["O", 0.3906, 0.542, 0.5698], ["N", 0.2607, 0.7703, 0.5046], ["Y", 0.2635, 0.3022, 0.8157], ["N", 0.8743, 0.9121, 0.4833], ["O", 0.9785, 0.7975, 0.9585], ["N", 0.6057, 0.7476, 0.6235], ["O", 0.5392, 0.393, 0.8729], ["O", 0.5288, 0.566, 0.4873], ["N", 0.2065, 0.1526, 0.5789], ["Y", 0.7263, 0.264, 0.7471], ["O", 0.6766, 0.4697, 0.7449], ["O", 0.5656, 0.255, 0.7126], ["Ti", 0.0139, 0.1838, 0.8303], ["N", 0.6722, 0.2359, 0.8141], ["O", 0.287, 0.9715, 0.7725], ["Y", 0.4908, 0.5264, 0.9228], ["N", 0.8755, 0.3654, 0.9699], ["O", 0.8194, 0.4817, 0.81], ["O", 0.78, 0.2145, 0.5102], ["N", 0.4923, 0.8843, 0.8137], ["O", 0.1756, 0.3825, 0.5489], ["O", 0.0967, 0.3028, 0.6516], ["O", 0.925, 0.4514, 0.4966], ["O", 0.3827, 0.6688, 0.8935], ["O", 0.3373, 0.9819, 0.5495], ["Y", 0.5274, 0.0088, 0.928], ["O", 0.0215, 0.8503, 0.787], ["Y", 0.2877, 0.5406, 0.6706], ["Ti", 0.7458, 0.1329, 0.8532], ["O", 0.7816, 0.7699, 0.7864], ["O", 0.8369, 0.6958, 0.6197], ["Ti", 0.3671, 0.9802, 0.8266], ["O", 0.0772, 0.7275, 0.5717], ["N", 0.9955, 0.4502, 0.8857], ["N", 0.6173, 0.6283, 0.8749], ["O", 0.121, 0.6041, 0.4744], ["O", 0.9092, 0.2355, 0.7187], ["O", 0.6503, 0.4622, 0.6474], ["Ti", 0.7047, 0.6139, 0.6226], ["Ti", 0.3947, 0.8595, 0.5206], ["N", 0.1749, 0.7259, 0.668], ["N", 0.8918, 0.193, 0.8754], ["N", 0.3904, 0.8731, 0.9724], ["O", 0.5636, 0.6737, 0.9637], ["Ti", 0.1101, 0.9518, 0.8208], ["O", 0.6028, 0.1078, 0.9884], ["O", 0.3851, 0.1638, 0.6548], ["Y", 0.1996, 0.6065, 0.5462], ["Y", 0.0721, 0.816, 0.7203], ["Y", 0.9118, 0.9412, 0.9216], ["O", 0.5734, 0.8396, 0.8989], ["O", 0.6952, 0.6471, 0.6877], ["O", 0.7711, 0.9861, 0.8337]]}, "definitions": "The barrier for holes is the channel's valence edge less the insulator's, and that for electrons is the insulator's conduction edge less the channel's. By our own rule, the glass's valence edge passes over one filled level for every 20 anions, which in oxides usually puts it 0.2 to 0.7 eV under the highest, and with nitrogen can put it further. Its conduction edge passes over up to as many empty levels that are spread over fewer than ten atoms.", "run_times": ["r²SCAN and HSE06 on the channel's crystal in our DFT code (8 atoms): 44 s on 16 vCPUs (Intel Xeon).", "melt, quench and vibrations of the glass with PET-MAD, 6 runs (106 atoms): 1,132 to 1,298 s each on 4 vCPUs (Intel Xeon).", "r²SCAN relaxation of the glass in our DFT code, 6 runs (106 atoms): 189 to 820 s each on 16 vCPUs (AMD EPYC, Intel Xeon).", "levels of the glass in our DFT code, once with HSE06 and twice with dielectric-dependent PBE0, 6 runs (106 atoms): 307 to 588 s each on 16 vCPUs (AMD EPYC, Intel Xeon).", "melt and quench of the insulator on the channel with PET-MAD, 10 runs (233 atoms): 724 to 2,183 s each on 16 vCPUs (AMD EPYC, Intel Xeon).", "r²SCAN relaxation of the stack in our DFT code, 10 runs (233 atoms): 303 to 699 s each on 16 vCPUs (AMD EPYC, Intel Xeon)."]}